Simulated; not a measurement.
{"formula": "LaPd2Ag", "space_group": "Pmmn", "property": "relaxed structure and formation energy", "method": {"name": "r²SCAN", "program": "dft", "known_error": "On alloys and other crystals with few anions or none in our tests, it missed measured formation enthalpies by 0.05 eV per atom and volumes by 1.5% on average. Its competing phases and elements may have used any of our builds. Put on one zero, their energies agreed within 0.13 meV per atom in nine of ten, but about one magnetic run in fifty ended in another state."}, "notes": ["A learned potential took the relaxation's first steps, and DFT finished it. No distortion of lower symmetry was looked for, except any that an order of spins or orbitals brings, so the crystal may be unstable against one.", "The hull is built from a list of measured and predicted phases of these elements, in the same method. Most of those were relaxed by a learned potential and then loosely by DFT, which in a few left the potential's cell as it was.", "In our tests the cohesive energies of 22 transition metals missed by 0.4 eV per atom on average, and a compound carries its elements' errors in proportion.", "The states at the Fermi level are averaged over about 0.1 eV.", "The formation energy is relative to double hcp La, fcc Pd (ferromagnetic in r²SCAN, unlike the real metal; the moments lower that metal by about 10 meV per Pd atom) and fcc Ag.", "Our list of phases has no other structure of this formula, so none was compared."], "structure": {"origin_choice": 2, "cell": {"a": 4.695, "b": 6.3, "c": 5.556}, "sites": [["La", "2a", 0.25, 0.25, 0.1646], ["Pd", "4e", 0.25, 0.0231, 0.6591], ["Ag", "2b", 0.25, 0.75, 0.2606]], "relaxed_in": "r²SCAN", "before_relaxation": {"source": "a calculated one from the Alexandria database", "space_group": "Pmmn", "origin_choice": 2, "cell": {"a": 4.78, "b": 6.303, "c": 5.513}, "sites": [["La", "2a", 0.25, 0.25, 0.1688], ["Pd", "4e", 0.25, 0.0187, 0.6639], ["Ag", "2b", 0.25, 0.75, 0.2483]]}}, "values": {"formation_energy_eV_per_atom": -0.584, "energy_above_hull_meV_per_atom": 64, "cohesive_energy_eV_per_atom": 4.33, "band_gap_eV": 0.0, "states_at_fermi_level_per_eV_per_atom": 0.42, "unenhanced_sommerfeld_coefficient_mJ_per_K2_per_mol_of_atoms": 1.0, "density_g_per_cm3": 9.29, "volume_Å3_per_atom": 20.54, "magnetic_order": "none", "dimensions_of_bonding": 3, "is_polar": false, "nearest_neighbours_Å": {"Pd–Ag": 2.78, "La–Pd": 3.07}, "neighbours": {"La": "8 Pd (4 at 3.07, 2 at 3.10 and 2 at 3.15 Å) and 4 Ag (2 at 3.19 and 2 at 3.33 Å) [distorted anticuboctahedron]", "Pd": "3 Ag (2 at 2.78 and 1 at 2.80 Å), 4 Pd (1 at 2.86, 2 at 2.95 and 1 at 3.44 Å) and 4 La (2 at 3.07, 1 at 3.10 and 1 at 3.15 Å)", "Ag": "6 Pd (4 at 2.78 and 2 at 2.80 Å) and 4 La (2 at 3.19 and 2 at 3.33 Å)"}, "lowest_mixture_of_other_formulas": [{"formula": "LaPd3", "space_group": "Pm-3m", "share_of_atoms": 0.5, "formation_energy_eV_per_atom": -0.82, "structure_is_from": "the Materials Project"}, {"formula": "LaPdAg", "space_group": "Pnma", "share_of_atoms": 0.375, "formation_energy_eV_per_atom": -0.636, "structure_is_by_analogy": true}, {"formula": "Ag", "share_of_atoms": 0.125}], "energy_above_that_mixture_meV_per_atom": 64}, "notes_on_the_results": {"notes": ["No lower state came from starting with parallel or opposed spins."]}, "run_times": {"relaxation_and_ground_state": ["The learned potential PET-MAD, first guess at the structure, which DFT may not use (8 atoms): 11 s on 4 vCPUs (AMD EPYC).", "r²SCAN single point, 10 runs (8 atoms): from 9 s (72 k-points, spin-polarised) to 22 s (560 k-points) on 4 vCPUs (AMD EPYC), summing to 2.3 min.", "r²SCAN single point, 4 runs (16 atoms, spin-polarised, light settings): from 13 s to 16 s (both of those: 96 k-points) on 16 vCPUs (AMD EPYC), summing to 58 s.", "r²SCAN relaxation, 2 runs (8 atoms): 12 s (560 k-points, 4 steps) and 15 s (240 k-points, 8 steps) on 16 vCPUs (AMD EPYC).", "r²SCAN single point with band energies (8 atoms, 280 k-points, bands at 250 k-points): 10 s on 16 vCPUs (AMD EPYC).", "Together these used 35 vCPU-minutes."]}}